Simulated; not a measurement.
{"formula": "Mn2VSi", "space_group": "Fm-3m", "property": "magnetic moments under pressure", "method": {"name": "r²SCAN, from cells of slightly less and more volume with the shape and atoms relaxed, at 0 K", "program": "dft", "known_error": "In our tests of r²SCAN on three strongly magnetic metals, the net moment's fall with pressure was within 12% of the measured one in two of them, but three times too small in YFe₂, and in 29 crystals whose d ln m/d ln V was 1 or more, another meta-GGA found no magnetic order in half, and typically differed by a factor of two in the rest."}, "notes": ["The remaining notes are on the crystal's structure and ground state.", "r²SCAN can give a metal moments that are too large, or that the real one lacks, and can choose the wrong order."], "values": {"log_moment_slope_with_log_volume": 2.32, "hydrostatic_bulk_modulus_GPa": 254}, "structure": {"cell": {"a": 5.63}, "sites": [["Mn", "8c", 0.25, 0.25, 0.25], ["V", "4a", 0, 0, 0], ["Si", "4b", 0.5, 0.5, 0.5]], "relaxed_in": "r²SCAN", "starting_structure": "a calculated one from the Open Quantum Materials Database"}, "ground_state": {"method": "r²SCAN", "program": "dft", "energy_above_hull_meV_per_atom": 0, "magnetic_order": "ferrimagnetic"}, "notes_on_the_results": {"notes": ["With 2% less and more volume (steps of 0.02 in ln V), and the shape and atoms relaxed, in the same magnetic order, the pressure changes by +5.33 and −4.84 GPa, which is a bulk modulus of 254 GPa.", "The integral of the spin density's size, which is 0.66 μB per atom, changes by −4.40% when squeezed and by +4.88% when stretched, so d ln m/d ln V is 2.32. The net moment doesn't change."]}, "run_times": {"this_property": ["r²SCAN relaxation in a fixed cell, 3 runs (4 atoms, 17×17×17 k-mesh, spin-polarised, 1 step): 4 to 7 s each on 16 vCPUs (AMD EPYC), summing to 16 s."]}}